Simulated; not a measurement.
{"formula": "Sr3P4", "space_group": "Fdd2", "property": "point defect", "of": {"defect": "S on P's site", "site": ["P", "16b", 0.0915, 0.1726, 0.9948]}, "method": {"name": "r²SCAN+rVV10 supercell at one k-point, searched from several starting structures in PBEsol, corrected for its size, and set against HSE06's band edges", "program": "VASP 6.6.1, with our DFT code for the band edges and the permittivity, and pydefect 0.10.1 for the correction", "known_error": "Twenty donors' levels were 0.15 eV from measured ones on average, but the seven deeper than 0.1 eV were 0.4 off and the worst 1.4; formation energies were 0.5 eV off for Schottky and Frenkel pairs, nearly all in halides, and a like calculation of neutral oxygen vacancies was 0.8 eV off."}, "notes": ["Only the nearest neighbours are listed, so longer bonds may be left out."], "caution": "Some of these results are doubtful; see the notes after them.", "structure": {"cell": {"a": 14.26, "b": 17.33, "c": 5.833}, "sites": [["Sr", "8a", 0, 0, 0], ["Sr", "16b", 0.0022, 0.1684, 0.5048], ["P", "16b", 0.0808, 0.4988, 1.002], ["P", "16b", 0.0915, 0.1726, 0.9948]], "relaxed_in": "r²SCAN+rVV10", "starting_structure": "a measured one from the Crystallography Open Database"}, "values": {"host_band_gap_eV": 1.5, "stable_charges": [1, 0, -1], "transition_levels": [{"charges": "+1/0", "above_valence_band_eV": 0.55, "below_conduction_band_eV": 0.95}, {"charges": "0/-1", "above_valence_band_eV": 0.94, "below_conduction_band_eV": 0.56}], "formation_energy_with_fermi_level_at_valence_band_top_eV": {"+1": 0.65, "0": 1.19, "-1": 2.13}, "formation_energy_with_fermi_level_in_mid_gap_eV": 1.19, "growth_for_these_energies": {"favours_the_defect": "most", "chemical_potentials_from_elements_at_0_K_eV": {"S": -2.66, "P": -0.29}, "in_equilibrium_with": ["solid SrP₃ from the Materials Project", "solid SrS from the Materials Project"]}, "unpaired_electrons": {"+1": 0, "0": 1, "-1": 0}, "capture_of_a_carrier": {"charge_before": -1, "captures": "hole", "zero_phonon_line_eV": 0.94, "relaxation_energy_eV": 0.27, "mean_phonon_energy_meV": 30, "huang_rhys_factor": 9.0, "classical_barrier_to_nonradiative_capture_eV": 0.42, "emission_peak_if_radiative_eV": 0.67, "emission_width_at_300_K_eV": 0.29}}, "ground_state": {"method": "r²SCAN+rVV10", "program": "our DFT code", "energy_above_hull_meV_per_atom": 0, "magnetic_order": "none"}, "notes_on_the_results": {"notes": ["Charges from +1 to −1 were calculated, in a supercell of 56 atoms whose images lie 11.7 Å apart. There, at one mean-value k-point, away from Γ, VASP relaxed nine defect structures with PBEsol, and then, with r²SCAN+rVV10, the best at each charge that the defect held. A relaxation stops, often at its first step in the second functional, once it is predicted to gain under 4 meV more in the first or 8 meV in the second, and that gain is counted. One that runs out of steps may have up to 50 meV left. The size correction (after Kumagai and Oba) uses a static permittivity of 12.3 to 16.3 by axis. Of two sites it is on the one that is lowest at a charge of +1, by 0.93 eV in PBEsol. Its other charges were started only there, and on another site its levels may differ.", "Aligned by the mean electrostatic potential, HSE06's valence-band top lies 0.24 eV below r²SCAN+rVV10's, and its conduction-band bottom 0.18 eV above r²SCAN+rVV10's, whose gap is 1.07 eV with the supercell's settings. Unless it is said below, a deep level stays put while those edges move, so its depth changes by that edge's shift.", "At a charge of +1, it has 1 P at 2.29 Å, where P had 1 P at 2.23 Å. At a charge of 0, with one unpaired electron and 58% of the atoms' spin on two P, it has 6 Sr at 2.94 to 3.19 Å and 1 P at 3.03 Å, where P had 1 P at 2.23 Å and 4 Sr at 3.02 to 3.13 Å, and lies 0.4 Å off the site. At a charge of −1, it has 6 Sr at 2.87 to 3.20 Å and 1 P at 3.25 Å, where P had 1 P at 2.23 Å and 4 Sr at 3.02 to 3.13 Å, and lies 0.6 Å off the site.", "At a charge of −1 the defect can capture a hole from the valence-band top, which frees 0.94 eV. The atoms then move, by 2.1 amu^½ Å in mass-weighted distance, and give 0.27 eV to phonons, so the emission peaks at 0.67 eV. Of that relaxation, 0.08 eV is the correction for the cell's size, mostly for the ions' polarisation beyond it. The motion and its forces are only those within the cell. By the forces that set off that motion, the phonons' mean energy is 30 meV, and so the Huang–Rhys factor is 9.0. That makes the band 0.21 eV wide at half its height in the cold, and 0.29 eV at 300 K. The two states' parabolas cross 0.42 eV up, which is the classical barrier to capture without light. Any error in HSE06's gap passes into these energies. Stiff modes rule the phonons' mean energy, so the Huang–Rhys factor is a lower bound. In our tests in GaN, this method's emission peaks were 0.15 to 0.9 eV too low.", "The remaining notes are on the crystal's structure and ground state.", "At its size, the gap in r²SCAN+rVV10 is typically 20 to 40% too narrow, by our tests, and can be under half the real one."]}, "run_times": {"this_property": ["Our DFT code, r²SCAN single point, 2 runs (14 atoms): 14 s (24 k-points) and 38 s (160 k-points) on 4 vCPUs (AMD EPYC).", "Our DFT code, r²SCAN single point with band energies (14 atoms, 24 k-points, bands at 45 k-points): 9 s on 16 vCPUs (AMD EPYC).", "Our DFT code, r²SCAN single point with band energies, 3 runs (14 atoms): from 17 s (24 k-points, bands at 15 k-points) to 23 s (24 k-points, bands at 26 k-points) on 4 vCPUs (AMD EPYC), summing to 60 s.", "Our DFT code, HSE06 single point with band energies (14 atoms, 75 k-points, bands at 4 k-points): 4.7 min on 16 vCPUs (AMD EPYC).", "Our DFT code, r²SCAN DFPT Γ-point phonons, permittivity and Born charges with their ground state (14 atoms, 81 k-points, further k-points of its own for the field's response): 76 s on 16 vCPUs (AMD EPYC).", "pydefect, finite-size charge corrections, 9 runs: 2 to 3 s each on 4 vCPUs, summing to 22 s.", "Its runs, timed or not, include those on the perfect crystal, and any on an element, but not those behind its hull of competing phases."]}}